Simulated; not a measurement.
{"series": "Ions by the loss of OEt from Si(OEt)3X, in the gas", "what_changes": "the ligand X", "about": "These values are gathered from the members' own records, and the series may have further members that aren't given here. A pair of members is compared in the methods that have both. The methods disagree on it if two put it in opposite orders, each by more than any stated margin, and it's otherwise too close to tell if one is within that margin. Signs are counted likewise. A percentage is null where the mean size is within the margin. Agreement between methods doesn't show that they're right.", "quantities": [{"quantity": "the threshold at 0 K of dissociative attachment, with the electron on what is lost, in eV", "methods_and_checks": ["A threshold is the least energy that an electron has to bring for the parts at rest, with no barrier or resonance calculated, and a negative one means that the step gives out energy. Single points in PySCF, in a triple-zeta basis with diffuse functions (quadruple zeta for CCSD(T)), on ωB97X-D3(BJ) structures, with a shared spin–orbit shift and, unless the value is vertical, zero-point energy. A member may never have been made. Each ion has the lowest form that any start reached. Other isomers weren't searched for, and may lie lower. Thresholds of attachment aren't checked against measurements."], "members": [{"member": "e⁻ + SiH(OEt)3 → SiH(OEt)2 + OEt⁻ (X = H)", "ωB97M-V": 3.67, "PBE0-D3(BJ)": 3.43, "r²SCAN-D4": 3.35, "B2GP-PLYP-D3(BJ)": 3.59}, {"member": "e⁻ + SiMe(OEt)3 → SiMe(OEt)2 + OEt⁻ (X = Me)", "ωB97M-V": 3.72, "PBE0-D3(BJ)": 3.45, "r²SCAN-D4": 3.37, "B2GP-PLYP-D3(BJ)": 3.61}, {"member": "e⁻ + Si(OH)(OEt)3 → Si(OH)(OEt)2 + OEt⁻ (X = OH, hydroxo)", "ωB97M-V": 3.8, "PBE0-D3(BJ)": 3.54, "r²SCAN-D4": 3.45, "B2GP-PLYP-D3(BJ)": 3.7}, {"member": "e⁻ + Si(OEt)4 → Si(OEt)3 + OEt⁻ (X = OEt, ethoxo)", "ωB97M-V": 3.82, "PBE0-D3(BJ)": 3.55, "r²SCAN-D4": 3.45, "B2GP-PLYP-D3(BJ)": 3.71}], "agreement": {"margin": 0.05, "all methods": {"on_each_member's_sign": {"agree": 4, "disagree": 0}, "on_each_pair's_order": {"agree": 4, "disagree": 0, "too_close_to_tell": 2}}, "PBE0-D3(BJ) against ωB97M-V": {"on_each_member's_sign": {"agree": 4, "disagree": 0}, "on_each_pair's_order": {"agree": 4, "disagree": 0, "too_close_to_tell": 2}, "mean_difference": -0.26, "mean_absolute_difference_as_percent_of_the_mean_size": 6.9, "mean_absolute_difference_in_changes_between_members_as_percent_of_their_mean_size": 18.9}, "r²SCAN-D4 against ωB97M-V": {"on_each_member's_sign": {"agree": 4, "disagree": 0}, "on_each_pair's_order": {"agree": 4, "disagree": 0, "too_close_to_tell": 2}, "mean_difference": -0.347, "mean_absolute_difference_as_percent_of_the_mean_size": 9.3, "mean_absolute_difference_in_changes_between_members_as_percent_of_their_mean_size": 28.3}, "B2GP-PLYP-D3(BJ) against ωB97M-V": {"on_each_member's_sign": {"agree": 4, "disagree": 0}, "on_each_pair's_order": {"agree": 4, "disagree": 0, "too_close_to_tell": 2}, "mean_difference": -0.1, "mean_absolute_difference_as_percent_of_the_mean_size": 2.7, "mean_absolute_difference_in_changes_between_members_as_percent_of_their_mean_size": 18.9}}}, {"quantity": "the threshold at 0 K of dissociative ionisation, in eV", "methods_and_checks": ["A threshold is the least energy that an electron has to bring for the parts at rest, with no barrier or resonance calculated, and a negative one means that the step gives out energy. Single points in PySCF, in a triple-zeta basis with diffuse functions (quadruple zeta for CCSD(T)), on ωB97X-D3(BJ) structures, with a shared spin–orbit shift and, unless the value is vertical, zero-point energy. A member may never have been made. Each ion has the lowest form that any start reached. Other isomers weren't searched for, and may lie lower. The check that follows covers only the members that are marked as within it. On 16 measured thresholds of dissociative ionisation (of halomethanes, three hydrides and three carbonyls), ωB97M-V is off by a mean of 0.25 eV (2.1%), which passes the limit of 3% that was set beforehand, as do its trends."], "members": [{"member": "e⁻ + SiH(OEt)3 → SiH(OEt)2⁺ + OEt + 2 e⁻ (X = H)", "note": "OEt keeps 1 imaginary mode, of up to 64i cm⁻¹, which pushing the atoms that way didn't remove.", "ωB97M-V": 11.26, "PBE0-D3(BJ)": 11.13, "r²SCAN-D4": 11.14, "B2GP-PLYP-D3(BJ)": 11.28}, {"member": "e⁻ + SiMe(OEt)3 → SiMe(OEt)2⁺ + OEt + 2 e⁻ (X = Me)", "note": "OEt keeps 1 imaginary mode, of up to 64i cm⁻¹, which pushing the atoms that way didn't remove.", "ωB97M-V": 10.88, "PBE0-D3(BJ)": 10.72, "r²SCAN-D4": 10.73, "B2GP-PLYP-D3(BJ)": 10.9}, {"member": "e⁻ + Si(OH)(OEt)3 → Si(OH)(OEt)2⁺ + OEt + 2 e⁻ (X = OH, hydroxo)", "note": "OEt keeps 1 imaginary mode, of up to 64i cm⁻¹, which pushing the atoms that way didn't remove.", "ωB97M-V": 11.28, "PBE0-D3(BJ)": 11.13, "r²SCAN-D4": 11.11, "B2GP-PLYP-D3(BJ)": 11.28}, {"member": "e⁻ + Si(OEt)4 → Si(OEt)3⁺ + OEt + 2 e⁻ (X = OEt, ethoxo)", "note": "OEt keeps 1 imaginary mode, of up to 64i cm⁻¹, which pushing the atoms that way didn't remove.", "ωB97M-V": 11.04, "PBE0-D3(BJ)": 10.89, "r²SCAN-D4": 10.86, "B2GP-PLYP-D3(BJ)": 11.03}], "agreement": {"margin": 0.05, "all methods": {"on_each_member's_sign": {"agree": 4, "disagree": 0}, "on_each_pair's_order": {"agree": 5, "disagree": 0, "too_close_to_tell": 1}}, "PBE0-D3(BJ) against ωB97M-V": {"on_each_member's_sign": {"agree": 4, "disagree": 0}, "on_each_pair's_order": {"agree": 5, "disagree": 0, "too_close_to_tell": 1}, "mean_difference": -0.147, "mean_absolute_difference_as_percent_of_the_mean_size": 1.3, "mean_absolute_difference_in_changes_between_members_as_percent_of_their_mean_size": 6.3}, "r²SCAN-D4 against ωB97M-V": {"on_each_member's_sign": {"agree": 4, "disagree": 0}, "on_each_pair's_order": {"agree": 5, "disagree": 0, "too_close_to_tell": 1}, "mean_difference": -0.155, "mean_absolute_difference_as_percent_of_the_mean_size": 1.4, "mean_absolute_difference_in_changes_between_members_as_percent_of_their_mean_size": 14.1}, "B2GP-PLYP-D3(BJ) against ωB97M-V": {"on_each_member's_sign": {"agree": 4, "disagree": 0}, "on_each_pair's_order": {"agree": 5, "disagree": 0, "too_close_to_tell": 1}, "mean_difference": 0.0075, "mean_absolute_difference_as_percent_of_the_mean_size": 0.1, "mean_absolute_difference_in_changes_between_members_as_percent_of_their_mean_size": 7.7}}}, {"quantity": "the threshold at 0 K of dissociative attachment, with the electron on what remains, in eV", "methods_and_checks": ["A threshold is the least energy that an electron has to bring for the parts at rest, with no barrier or resonance calculated, and a negative one means that the step gives out energy. Single points in PySCF, in a triple-zeta basis with diffuse functions (quadruple zeta for CCSD(T)), on ωB97X-D3(BJ) structures, with a shared spin–orbit shift and, unless the value is vertical, zero-point energy. A member may never have been made. Each ion has the lowest form that any start reached. Other isomers weren't searched for, and may lie lower. Thresholds of attachment aren't checked against measurements."], "members": [{"member": "e⁻ + SiH(OEt)3 → SiH(OEt)2⁻ + OEt (X = H)", "note": "OEt keeps 1 imaginary mode, of up to 64i cm⁻¹, which pushing the atoms that way didn't remove.", "ωB97M-V": 3.81, "PBE0-D3(BJ)": 3.68, "r²SCAN-D4": 3.71, "B2GP-PLYP-D3(BJ)": 4.01}, {"member": "e⁻ + SiMe(OEt)3 → SiMe(OEt)2⁻ + OEt (X = Me)", "note": "OEt keeps 1 imaginary mode, of up to 64i cm⁻¹, which pushing the atoms that way didn't remove.", "ωB97M-V": 3.99, "PBE0-D3(BJ)": 3.88, "r²SCAN-D4": 3.89, "B2GP-PLYP-D3(BJ)": 4.16}, {"member": "e⁻ + Si(OH)(OEt)3 → Si(OH)(OEt)2⁻ + OEt (X = OH, hydroxo)", "note": "OEt keeps 1 imaginary mode, of up to 64i cm⁻¹, which pushing the atoms that way didn't remove.", "ωB97M-V": 3.78, "PBE0-D3(BJ)": 3.69, "r²SCAN-D4": 3.72, "B2GP-PLYP-D3(BJ)": 3.98}, {"member": "e⁻ + Si(OEt)4 → Si(OEt)3⁻ + OEt (X = OEt, ethoxo)", "note": "OEt keeps 1 imaginary mode, of up to 64i cm⁻¹, which pushing the atoms that way didn't remove.", "ωB97M-V": 3.77, "PBE0-D3(BJ)": 3.67, "r²SCAN-D4": 3.67, "B2GP-PLYP-D3(BJ)": 3.97}], "agreement": {"margin": 0.05, "all methods": {"on_each_member's_sign": {"agree": 4, "disagree": 0}, "on_each_pair's_order": {"agree": 3, "disagree": 0, "too_close_to_tell": 3}}, "PBE0-D3(BJ) against ωB97M-V": {"on_each_member's_sign": {"agree": 4, "disagree": 0}, "on_each_pair's_order": {"agree": 3, "disagree": 0, "too_close_to_tell": 3}, "mean_difference": -0.108, "mean_absolute_difference_as_percent_of_the_mean_size": 2.8, "mean_absolute_difference_in_changes_between_members_as_percent_of_their_mean_size": 18.8}, "r²SCAN-D4 against ωB97M-V": {"on_each_member's_sign": {"agree": 4, "disagree": 0}, "on_each_pair's_order": {"agree": 3, "disagree": 0, "too_close_to_tell": 3}, "mean_difference": -0.09, "mean_absolute_difference_as_percent_of_the_mean_size": 2.3, "mean_absolute_difference_in_changes_between_members_as_percent_of_their_mean_size": 17.4}, "B2GP-PLYP-D3(BJ) against ωB97M-V": {"on_each_member's_sign": {"agree": 4, "disagree": 0}, "on_each_pair's_order": {"agree": 3, "disagree": 0, "too_close_to_tell": 3}, "mean_difference": 0.193, "mean_absolute_difference_as_percent_of_the_mean_size": 5.0, "mean_absolute_difference_in_changes_between_members_as_percent_of_their_mean_size": 13.0}}}]}